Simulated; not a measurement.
{"formula": "SbS8Cl3", "space_group": "P-1", "property": "refractive index and optical absorption", "method": {"name": "r²SCAN+rVV10 by independent particles, moved to HSE06's gap, without excitons, local fields, phonons or spin–orbit coupling", "program": "dft", "known_error": "In our tests on three crystals of molecules or rare-gas atoms the refractive index was 6 to 9% too high, partly because their relaxed cells are denser than the measured ones."}, "notes": ["Local fields, which are strong in a molecule or a molecular ion, would lower the index most along its bonds, and can halve the birefringence. If p, d or f levels of Sb form a band edge, spin–orbit coupling mixes them, which can brighten a weak or forbidden transition, though not one that parity forbids, and can shrink the spread between polarisations.", "The onsets rest on HSE06's gap, which is too narrow in such crystals, and leave out excitons, which lower a real edge and so take back much of that error, or reverse it. In our two tests, that gap lay 0.3 and 0.4 eV above the measured edge of absorption.", "Coordinates of k are in the reciprocal axes of the conventional cell.", "The remaining notes are on the crystal's structure and ground state.", "In a crystal of molecules, the gap in r²SCAN+rVV10 was typically 35 to 45% narrower than by G₀W₀ in our tests."], "structure": {"cell": {"a": 8.052, "b": 8.544, "c": 10.568, "alpha": 93.63, "beta": 107.73, "gamma": 111.98}, "sites": [["Sb", "2i", 0.1892, 0.4234, 0.1551], ["S", "2i", 0.0641, 0.2632, 0.5079], ["S", "2i", 0.1186, 0.1788, 0.861], ["S", "2i", 0.1625, 0.9903, 0.1813], ["S", "2i", 0.1612, 0.7365, 0.6489], ["S", "2i", 0.2898, 0.2997, 0.4425], ["S", "2i", 0.2958, 0.0669, 0.3877], ["S", "2i", 0.2894, 0.0461, 0.9099], ["S", "2i", 0.3483, 0.9877, 0.7419], ["Cl", "2i", 0.2293, 0.6153, 0.9961], ["Cl", "2i", 0.2434, 0.6505, 0.3278], ["Cl", "2i", 0.4871, 0.5416, 0.7901]], "relaxed_in": "r²SCAN+rVV10", "starting_structure": "a calculated one from the Materials Project"}, "values": {"refractive_index_at_long_wavelengths": 2.17, "electronic_permittivity": 4.73, "refractive_index_at_589_nm": 2.27, "refractive_index_at_589_nm_by_polarisation": {"at 42° from b": 2.06, "at 55° from a": 2.35, "at 36° from a": 2.4}, "birefringence_at_long_wavelengths": 0.289, "birefringence_at_589_nm": 0.336, "abbe_number": 16, "onset_of_direct_absorption_at_1_per_μm_eV": 3.66, "onset_above_band_gap_eV": 0.15, "onset_of_direct_absorption_at_10_per_μm_eV": 4.05, "direct_absorption_at_589_nm_per_μm": 0, "efficiency_of_an_ideal_solar_cell_0.5_μm_thick_by_direct_absorption_percent": 0.7}, "ground_state": {"method": "r²SCAN+rVV10", "program": "dft", "energy_above_hull_meV_per_atom": 0, "magnetic_order": "none"}, "notes_on_the_results": {"notes": ["Every transition is moved up by 0.78 eV, which makes the least direct gap 3.55 eV, as in HSE06. The band gap in HSE06 is 3.51 eV, and without phonons nothing is absorbed between the two.", "The transition across r²SCAN+rVV10's least direct gap, at a point near k = (0.48, −0.3, 0.1), is weak: its Kane energy 2|p|²/m is 0.03 eV, as a mean over polarisations. The first transition at that point whose mean Kane energy is 1 eV or more lies 0.64 eV higher.", "Some polarisation reaches 1 per μm at 3.58 eV, and at 3.75 eV all of them do, a spread of 0.16 eV. The first polarisation lies at 6° from c and the last at 40° from b, 83° apart.", "Up to 11 eV, the mean ε₂, smoothed by 0.1 eV, has peaks of 8.9 at 6.0 eV and 5.8 at 9.9 eV."]}, "run_times": {"this_property": ["HSE06 single point with band energies (24 atoms, 18 k-points, bands at 8 k-points): 23 s on 32 vCPUs (AMD EPYC).", "r²SCAN+rVV10 single point with independent-particle optics (24 atoms, 36 k-points, 197 bands, k·p interpolation between the k-points): 52 s on 16 vCPUs (AMD EPYC).", "r²SCAN+rVV10 single point with independent-particle optics (24 atoms, 36 k-points, 1 k-point for the optics, 49 empty bands): 22 s on 16 vCPUs (AMD EPYC).", "Together these used 32 vCPU-minutes."]}}